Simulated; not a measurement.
{"formula": "Si2Te3S", "space_group": "Cm", "property": "dielectric response", "method": {"name": "r²SCAN perturbation theory for the field, and r²SCAN+rVV10 finite displacements for the vibrations, at 0 K", "program": "dft", "known_error": "In our tests against measurements, in r²SCAN, electronic permittivities of main-group and closed-shell compounds were typically 4% too high (65 crystals), and static ones under 20 were 4% off (85, mostly measured at room temperature)."}, "notes": ["In our tests on crystals that have gaps under 1.5 eV and no Pb or Bi, the electronic permittivity was up to 40% off.", "The indices and the reflectance, at normal incidence, hold well below the gap and above the vibrations, and the polarisability is by Clausius and Mossotti's relation. A single permittivity is a mean over directions, and the single index and the reflectance follow from the mean electronic permittivity. The principal indices are listed lowest first, and the birefringence is their spread.", "Tensors have x along a and y in the plane of a and b, and a Born tensor is that of the atom at its site's listed position, with a row for each direction of the field. An element's sites are numbered in the structure's order.", "The listed frequencies are harmonic, at Γ and transverse, with each degenerate set given once. Stability away from Γ wasn't calculated.", "The values leave out spin–orbit coupling.", "The remaining notes are on the crystal's structure and ground state.", "Without spin–orbit coupling, a narrow gap in r²SCAN+rVV10 of a compound of Sb, Te, Hg or Tl can be too wide as well as too narrow."], "caution": "Some of these results are doubtful; see the notes after them.", "structure": {"cell": {"a": 11.691, "b": 6.172, "c": 6.511, "beta": 122.79}, "sites": [["Si", "4b", 0, 0.2403, 0], ["Te", "2a", 0.1334, 0, 0.366], ["Te", "2a", 0.3617, 0, 0.0793], ["Te", "2a", 0.6264, 0, 0.8926], ["S", "2a", 0.894, 0, 0.717]], "relaxed_in": "r²SCAN+rVV10", "starting_structure": "a calculated one from the Open Quantum Materials Database"}, "values": {"static_permittivity": 7.51, "electronic_permittivity": 6.21, "ionic_permittivity": 1.3, "refractive_index": 2.49, "principal_refractive_indices": [2.161, 2.491, 2.787], "birefringence": 0.626, "reflectance_below_the_gap": 0.183, "electronic_polarisability_Å3_per_formula_unit": 29.9, "static_permittivity_tensor": [[6.71, 0, -0.08], [0, 10.9, 0], [-0.08, 0, 4.94]], "electronic_permittivity_tensor": [[6.2, 0, -0.01], [0, 7.77, 0], [-0.01, 0, 4.67]], "born_charges_e": [{"site": "Si", "mean": 2.32, "tensor": [[1.52, -0.05, -0.21], [-0.01, 4.3, -0.2], [-0.05, -0.36, 1.15]]}, {"site": "Te1", "mean": -0.99, "tensor": [[-0.5, 0, -0.07], [0, -2.01, 0], [0, 0, -0.44]]}, {"site": "Te2", "mean": -0.95, "tensor": [[-0.82, 0, 0.26], [0, -1.61, 0], [-0.05, 0, -0.42]]}, {"site": "Te3", "mean": -1.0, "tensor": [[-0.98, 0, 0.4], [0, -1.81, 0], [0.26, 0, -0.21]]}, {"site": "S", "mean": -1.71, "tensor": [[-0.74, 0, -0.18], [0, -3.17, 0], [-0.1, 0, -1.23]]}], "infrared_active_frequencies_cm-1": [46, 70, 86, 86, 97, 127, 146, 192, 230, 305, 323, 381, 421, 424, 519], "permittivity_that_each_adds": [0.01, 0.01, 0.0, 0.03, 0.0, 0.04, 0.0, 0.0, 0.0, 0.02, 0.54, 0.11, 0.47, 0.04, 0.02], "other_optical_frequencies_cm-1": [], "highest_polar_longitudinal_frequency_cm-1": 522}, "ground_state": {"method": "r²SCAN+rVV10", "program": "dft", "energy_above_hull_meV_per_atom": 52, "magnetic_order": "none"}, "notes_on_the_results": {"notes": ["The least direct gap is only 0.97 eV in r²SCAN, whose gaps are usually too narrow, so the electronic permittivity and the figures that follow from it may be too large. In our tests r²SCAN's ε∞ was 7% above measurement in GaAs, but 29% in Cu₂O, whose band edge has d states.", "Of the 1.30 that the ions add to the mean permittivity, 0.54 comes from the vibration at 323 cm⁻¹ (kinetic energy 90% Si), 0.47 from that at 421 cm⁻¹ (56% Si and 44% S) and 0.11 from that at 381 cm⁻¹ (85% Si and 14% Te). The polar vibrations' mean frequency, weighted by what each adds and taken over inverse squares, is 324 cm⁻¹. That leaves out those under 127 cm⁻¹, which together add only 0.04.", "The lowest optical vibration's kinetic energy is 94% Te, and the highest one's 61% Si and 39% S.", "In this method a strain lowers the structure's energy, so it is mechanically unstable, and these values are for it undistorted."]}, "run_times": {"this_property": ["r²SCAN+rVV10 finite-difference Γ-point phonons with their ground state (6 atoms, 120 k-points): 61 s on 16 vCPUs (AMD EPYC).", "r²SCAN DFPT permittivity and Born charges with their ground state (6 atoms, 120 k-points, further k-points of its own for the field's response): 25 s on 16 vCPUs (AMD EPYC).", "Together these used 23 vCPU-minutes."]}}